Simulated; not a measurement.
{"formula": "V4C2SbS", "space_group": "P-6m2", "property": "plasma frequency and Fermi velocity", "method": {"name": "r²SCAN", "program": "The DFT code and BoltzTraP2 26.3.1", "known_error": "In our tests on 28 metals, its plasma frequencies missed the measured ones by 13% in the median and were mostly too high, most of all in the magnets Fe and FeSn, at 1.7 and 2.6 times the measured."}, "notes": ["BoltzTraP2 interpolated the bands from 644 irreducible k-points. The sums over the Fermi surface are at 300 K, without spin–orbit coupling. The plasma frequency is Drude's, unscreened. All electrons are taken to have one mean free path λ, which isn't calculated. Correlations that make electrons heavier are left out.", "These are the figures of the magnetic order that is given, and can change much with that order.", "The remaining notes are on the crystal's structure and ground state.", "r²SCAN can give a metal moments that are too large, or that the real one lacks, and can choose the wrong order."], "caution": "The crystal's structure or ground state is in some doubt; see the notes after the results.", "values": {"plasma_frequency_eV": 2.84, "rms_fermi_velocity_1e5_m_per_s": 2.47, "resistivity_times_mean_free_path_1e-16_ohm_m2": 17.0, "lowest_plasma_frequency_eV": 2.03, "highest_plasma_frequency_eV": 3.17, "resistivity_times_mean_free_path_along_best_axis_1e-16_ohm_m2": 13.9, "resistivity_times_mean_free_path_along_worst_axis_1e-16_ohm_m2": 30.2}, "structure": {"cell": {"a": 3.148, "c": 11.583}, "sites": [["V", "2g", 0, 0, 0.3596], ["V", "2h", "1/3", "2/3", 0.1885], ["C", "2i", "2/3", "1/3", 0.2694], ["Sb", "1a", 0, 0, 0], ["S", "1d", "1/3", "2/3", 0.5]], "relaxed_in": "r²SCAN", "starting_structure": "a calculated one from the Open Quantum Materials Database"}, "ground_state": {"method": "r²SCAN", "program": "dft", "energy_above_hull_meV_per_atom": 126, "magnetic_order": "antiferromagnetic", "kind_of_order_is_decided_in_this_method": false}, "notes_on_the_results": {"notes": ["The plasma frequency is 3.17 eV in the ab plane and 2.03 along c, with a root mean square of 2.84. On their own k-mesh, these sums have 0.63 states per eV and atom at the Fermi level.", "The resistivity times λ is 13.9 × 10⁻¹⁶ Ω m² in the ab plane and 30.2 along c, with a harmonic mean of 17.0.", "The remaining notes are on the crystal's structure and ground state.", "The magnetic order is undecided, since the lowest states are too close to rank with confidence."]}, "run_times": {"this_property": ["r²SCAN single point with band energies, 7 runs (16 atoms, 900 k-points, spin-polarised): from 31 s (bands at 54 k-points) to 1.9 min (bands at 644 k-points) on 16 vCPUs (AMD EPYC), summing to 7.9 min.", "BoltzTraP2, band interpolation and Boltzmann transport, 4 runs (16 atoms, 22 bands): from 6 s (54 irreducible k-points) to 12 s (644 irreducible k-points) on 4 vCPUs (AMD EPYC), summing to 30 s.", "Together these used 2.1 vCPU-hours."]}}